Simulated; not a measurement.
{"formula": "Ta5N6", "space_group": "P6_3/mcm", "property": "shifts of the vibrations at Γ with pressure", "method": {"name": "harmonic modes at Γ, from force constants by perturbation theory in r²SCAN, in cells with 2% less and more volume, with the shape and atoms relaxed", "program": "The DFT code, with our own scripts for the modes and their slopes", "known_error": "In our only test on a metal, Sb, the slope was nearly twice the measured one, while in 14 insulators without moments, half of 62 measured slopes, all under 10 cm⁻¹ per GPa, were met within 0.4."}, "notes": ["A Grüneisen parameter is −d ln ν/d ln V, and a slope is that times the frequency over the bulk modulus, both at zero pressure and 0 K.", "In our tests, two codes' Grüneisen parameters differed by up to 0.15 for lines above 170 cm⁻¹, and mostly by up to 0.4 for those from 90 to 150, and none under 90 was compared. For a line near 90 cm⁻¹ that pressure softens fast, they were −5.9 and −4.4.", "The k-points can move a metal's low modes far: in our tests a denser mesh raised one by half in one metal, and made a large imaginary one real in another.", "The values leave out spin–orbit coupling."], "caution": "Some of these results are doubtful; see the notes after them.", "values": {"highest_mode_slope_cm-1_per_GPa": 3.8, "highest_mode_gruneisen_parameter": 1.74, "least_gruneisen_parameter_of_modes_from_50_cm-1": 0.86, "modes": [{"frequency_cm-1": 85, "symmetry": "E2u", "allowed_in": "neither Raman nor infrared", "gruneisen_parameter": 3.5, "slope_cm-1_per_GPa": 1.0, "kinetic_energy_and_motion": "Ta 97%"}, {"frequency_cm-1": 88, "symmetry": "E2g", "allowed_in": "Raman", "gruneisen_parameter": 3.5, "slope_cm-1_per_GPa": 1.0, "kinetic_energy_and_motion": "Ta 94%"}, {"frequency_cm-1": 89, "symmetry": "B1g", "allowed_in": "neither Raman nor infrared", "gruneisen_parameter": 4.4, "slope_cm-1_per_GPa": 1.3, "kinetic_energy_and_motion": "Ta 98%"}, {"frequency_cm-1": 100, "symmetry": "A2g", "allowed_in": "neither Raman nor infrared", "gruneisen_parameter": 4.5, "slope_cm-1_per_GPa": 1.5, "kinetic_energy_and_motion": "Ta 100%"}, {"frequency_cm-1": 110, "symmetry": "E1u", "allowed_in": "infrared", "gruneisen_parameter": 3.1, "slope_cm-1_per_GPa": 1.1, "kinetic_energy_and_motion": "Ta 99%"}, {"frequency_cm-1": 125, "symmetry": "E1g", "allowed_in": "Raman", "gruneisen_parameter": 3.2, "slope_cm-1_per_GPa": 1.3, "kinetic_energy_and_motion": "Ta 97%"}, {"frequency_cm-1": 130, "symmetry": "E2g", "allowed_in": "Raman", "gruneisen_parameter": 2.4, "slope_cm-1_per_GPa": 1.0, "kinetic_energy_and_motion": "Ta 99%"}, {"frequency_cm-1": 154, "symmetry": "B2g", "allowed_in": "neither Raman nor infrared", "gruneisen_parameter": 1.5, "slope_cm-1_per_GPa": 0.8, "kinetic_energy_and_motion": "Ta 93%"}, {"frequency_cm-1": 181, "symmetry": "E2u", "allowed_in": "neither Raman nor infrared", "gruneisen_parameter": 1.2, "slope_cm-1_per_GPa": 0.7, "kinetic_energy_and_motion": "Ta 99%"}, {"frequency_cm-1": 183, "symmetry": "A2u", "allowed_in": "infrared", "gruneisen_parameter": 1.96, "slope_cm-1_per_GPa": 1.2, "kinetic_energy_and_motion": "Ta 94%"}, {"frequency_cm-1": 183, "symmetry": "E1g", "allowed_in": "Raman", "gruneisen_parameter": 1.26, "slope_cm-1_per_GPa": 0.8, "kinetic_energy_and_motion": "Ta 98%"}, {"frequency_cm-1": 183, "symmetry": "B2u", "allowed_in": "neither Raman nor infrared", "gruneisen_parameter": 2.36, "slope_cm-1_per_GPa": 1.4, "kinetic_energy_and_motion": "Ta 99%"}, {"frequency_cm-1": 184, "symmetry": "A2g", "allowed_in": "neither Raman nor infrared", "gruneisen_parameter": 2.19, "slope_cm-1_per_GPa": 1.3, "kinetic_energy_and_motion": "Ta 98%"}, {"frequency_cm-1": 194, "symmetry": "B1u", "allowed_in": "neither Raman nor infrared", "gruneisen_parameter": 1.27, "slope_cm-1_per_GPa": 0.8, "kinetic_energy_and_motion": "Ta 97%"}, {"frequency_cm-1": 213, "symmetry": "B1u", "allowed_in": "neither Raman nor infrared", "gruneisen_parameter": 1.3, "slope_cm-1_per_GPa": 0.9, "kinetic_energy_and_motion": "Ta 98%"}, {"frequency_cm-1": 215, "symmetry": "A1g", "allowed_in": "Raman", "gruneisen_parameter": 1.31, "slope_cm-1_per_GPa": 0.9, "kinetic_energy_and_motion": "Ta 99%"}, {"frequency_cm-1": 216, "symmetry": "E1u", "allowed_in": "infrared", "gruneisen_parameter": 1.52, "slope_cm-1_per_GPa": 1.1, "kinetic_energy_and_motion": "Ta 99%"}, {"frequency_cm-1": 218, "symmetry": "E2g", "allowed_in": "Raman", "gruneisen_parameter": 1.57, "slope_cm-1_per_GPa": 1.1, "kinetic_energy_and_motion": "Ta 99%"}, {"frequency_cm-1": 433, "symmetry": "E1g", "allowed_in": "Raman", "gruneisen_parameter": 0.86, "slope_cm-1_per_GPa": 1.2, "kinetic_energy_and_motion": "N 98%"}, {"frequency_cm-1": 482, "symmetry": "E1u", "allowed_in": "infrared", "gruneisen_parameter": 1.45, "slope_cm-1_per_GPa": 2.3, "kinetic_energy_and_motion": "N 92%; stretches Ta–N"}, {"frequency_cm-1": 485, "symmetry": "E2g", "allowed_in": "Raman", "gruneisen_parameter": 0.96, "slope_cm-1_per_GPa": 1.5, "kinetic_energy_and_motion": "N 95%"}, {"frequency_cm-1": 487, "symmetry": "E2u", "allowed_in": "neither Raman nor infrared", "gruneisen_parameter": 0.92, "slope_cm-1_per_GPa": 1.5, "kinetic_energy_and_motion": "N 98%"}, {"frequency_cm-1": 504, "symmetry": "A2u", "allowed_in": "infrared", "gruneisen_parameter": 0.97, "slope_cm-1_per_GPa": 1.6, "kinetic_energy_and_motion": "N 92%"}, {"frequency_cm-1": 506, "symmetry": "B1u", "allowed_in": "neither Raman nor infrared", "gruneisen_parameter": 1.0, "slope_cm-1_per_GPa": 1.6, "kinetic_energy_and_motion": "N 98%"}, {"frequency_cm-1": 529, "symmetry": "B2g", "allowed_in": "neither Raman nor infrared", "gruneisen_parameter": 1.36, "slope_cm-1_per_GPa": 2.3, "kinetic_energy_and_motion": "N 93%; stretches Ta–N"}, {"frequency_cm-1": 543, "symmetry": "E2u", "allowed_in": "neither Raman nor infrared", "gruneisen_parameter": 2.17, "slope_cm-1_per_GPa": 3.8, "kinetic_energy_and_motion": "N 98%; stretches Ta–N"}, {"frequency_cm-1": 545, "symmetry": "A1g", "allowed_in": "Raman", "gruneisen_parameter": 0.91, "slope_cm-1_per_GPa": 1.6, "kinetic_energy_and_motion": "N 99%"}, {"frequency_cm-1": 550, "symmetry": "E1g", "allowed_in": "Raman", "gruneisen_parameter": 2.11, "slope_cm-1_per_GPa": 3.8, "kinetic_energy_and_motion": "N 97%; stretches Ta–N"}, {"frequency_cm-1": 565, "symmetry": "B1g", "allowed_in": "neither Raman nor infrared", "gruneisen_parameter": 1.72, "slope_cm-1_per_GPa": 3.1, "kinetic_energy_and_motion": "N 98%; stretches Ta–N"}, {"frequency_cm-1": 565, "symmetry": "E1u", "allowed_in": "infrared", "gruneisen_parameter": 1.66, "slope_cm-1_per_GPa": 3.0, "kinetic_energy_and_motion": "N 99%; stretches Ta–N"}, {"frequency_cm-1": 587, "symmetry": "A2u", "allowed_in": "infrared", "gruneisen_parameter": 2.25, "slope_cm-1_per_GPa": 4.3, "kinetic_energy_and_motion": "N 94%; stretches Ta–N"}, {"frequency_cm-1": 601, "symmetry": "E2g", "allowed_in": "Raman", "gruneisen_parameter": 1.86, "slope_cm-1_per_GPa": 3.6, "kinetic_energy_and_motion": "N 98%; stretches Ta–N"}, {"frequency_cm-1": 602, "symmetry": "B2g", "allowed_in": "neither Raman nor infrared", "gruneisen_parameter": 2.02, "slope_cm-1_per_GPa": 3.9, "kinetic_energy_and_motion": "N 100%; stretches Ta–N"}, {"frequency_cm-1": 603, "symmetry": "A2g", "allowed_in": "neither Raman nor infrared", "gruneisen_parameter": 1.7, "slope_cm-1_per_GPa": 3.3, "kinetic_energy_and_motion": "N 98%; stretches Ta–N"}, {"frequency_cm-1": 604, "symmetry": "E1g", "allowed_in": "Raman", "gruneisen_parameter": 1.77, "slope_cm-1_per_GPa": 3.5, "kinetic_energy_and_motion": "N 100%; stretches Ta–N"}, {"frequency_cm-1": 614, "symmetry": "E2g", "allowed_in": "Raman", "gruneisen_parameter": 1.77, "slope_cm-1_per_GPa": 3.5, "kinetic_energy_and_motion": "N 99%; stretches Ta–N"}, {"frequency_cm-1": 619, "symmetry": "E2u", "allowed_in": "neither Raman nor infrared", "gruneisen_parameter": 1.71, "slope_cm-1_per_GPa": 3.4, "kinetic_energy_and_motion": "N 99%; stretches Ta–N"}, {"frequency_cm-1": 633, "symmetry": "A1u", "allowed_in": "neither Raman nor infrared", "gruneisen_parameter": 1.58, "slope_cm-1_per_GPa": 3.2, "kinetic_energy_and_motion": "N 100%; stretches Ta–N"}, {"frequency_cm-1": 648, "symmetry": "B1u", "allowed_in": "neither Raman nor infrared", "gruneisen_parameter": 1.76, "slope_cm-1_per_GPa": 3.7, "kinetic_energy_and_motion": "N 97%; stretches Ta–N"}, {"frequency_cm-1": 664, "symmetry": "E1u", "allowed_in": "infrared", "gruneisen_parameter": 1.67, "slope_cm-1_per_GPa": 3.6, "kinetic_energy_and_motion": "N 100%; stretches Ta–N"}, {"frequency_cm-1": 672, "symmetry": "B2u", "allowed_in": "neither Raman nor infrared", "gruneisen_parameter": 1.52, "slope_cm-1_per_GPa": 3.3, "kinetic_energy_and_motion": "N 99%; stretches Ta–N"}, {"frequency_cm-1": 678, "symmetry": "A1g", "allowed_in": "Raman", "gruneisen_parameter": 1.74, "slope_cm-1_per_GPa": 3.8, "kinetic_energy_and_motion": "N 100%; stretches Ta–N"}], "bulk_modulus_GPa": 308, "percent_change_of_axes_for_1_percent_of_volume": {"a": 0.33, "c": 0.33}}, "measured": ["Measured: bulk modulus 287 GPa (powder, synchrotron XRD in a diamond anvil cell to 41 GPa)."], "structure": {"cell": {"a": 5.185, "c": 10.421}, "sites": [["Ta", "4d", "1/3", "2/3", 0], ["Ta", "6g", 0.3241, 0, 0.25], ["N", "12k", 0.3414, 0, 0.6214]], "relaxed_in": "r²SCAN", "starting_structure": "a measured one from the Crystallography Open Database"}, "ground_state": {"method": "r²SCAN", "program": "dft", "energy_above_hull_meV_per_atom": 18, "magnetic_order": "none"}, "notes_on_the_results": {"notes": ["If it's really a metal, free electrons largely hide the infrared lines.", "A separate calculation of its harmonic spectrum, by frozen waves, found no imaginary mode at its own wavevectors."]}, "run_times": {"this_property": ["r²SCAN relaxation in a fixed cell, 5 runs (22 atoms, 500 k-points): from 13 s (1 step) to 27 s (3 steps) on 16 vCPUs (AMD EPYC), summing to 1.8 min.", "r²SCAN DFPT Γ-point phonons with their ground state, 3 runs (22 atoms, 500 k-points): 24 to 27 min each on 16 vCPUs (AMD EPYC), summing to 76 min.", "Together these used 21 vCPU-hours."]}}